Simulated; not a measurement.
{"formula": "Sc6GeTe2Se3", "space_group": "C2/m", "property": "Bader charges", "method": {"name": "r²SCAN, with Bader's analysis of the density", "program": "our DFT code", "known_error": "In our tests on over 100 crystals, our DFT code's and VASP's mean charges of an element differed by 0.01 e in the median, and by about 0.3 e at most, in perchlorates, where our DFT code's match a calculation with all the electrons."}, "notes": ["A Bader charge is not an oxidation state: in a salt it's usually smaller, and in an alloy it also counts how the atoms share the space.", "Our own script averages the atoms' charges, and gives any maximum of the density on a bond between two like atoms of a non-metal or metalloid to those atoms.", "Electrons between the atoms, as in an electride, count as an atom's unless the density has a maximum there.", "The values leave out spin–orbit coupling."], "values": {"mean_charges_e": {"Sc": 1.57, "Ge": -2.07, "Te": -1.37, "Se": -1.54}, "mean_basin_volumes_Å3": {"Sc": 11.9, "Ge": 31.4, "Te": 36.3, "Se": 30.4}}, "structure": {"cell": {"a": 6.913, "b": 11.961, "c": 6.853, "beta": 109.58}, "sites": [["Sc", "4i", 0.2134, 0, 0.7356], ["Sc", "8j", 0.2367, 0.1511, 0.2593], ["Ge", "2a", 0, 0, 0], ["Te", "4g", 0, 0.335, 0], ["Se", "2d", 0, 0.5, 0.5], ["Se", "4h", 0, 0.1756, 0.5]], "relaxed_in": "r²SCAN", "starting_structure": "a calculated one from the Alexandria database"}, "ground_state": {"method": "r²SCAN", "program": "our DFT code", "energy_above_hull_meV_per_atom": 36, "magnetic_order": "none"}, "run_times": {"this_property": ["Our DFT code, r²SCAN single point with Bader charges (12 atoms, 392 k-points): 21 s on 16 vCPUs (AMD EPYC)."]}}